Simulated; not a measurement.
{"formula": "Au2GaAl6", "space_group": "Immm", "property": "optical response and colour of a metal", "method": {"name": "r²SCAN", "program": "dft", "known_error": "In our tests on 21 metals, its reflectance near 633 nm missed the measured one by 4 percentage points in the median, but by 19 to 28 in copper, TiN and AuAl₂, and in an earlier test by 38 in VN."}, "notes": ["The spectrum is that of independent particles, without local fields or spin–orbit coupling. The free electrons' damping isn't calculated, but taken as 0.1 eV. The transitions between bands are smeared by 0.1 eV, and their lifetimes, which would smooth peaks and dips, are left out.", "A reflectance is a flat surface's at normal incidence, and the colour is that of its mirror reflection in daylight. They and ε are means over polarisations. The film is free-standing and has that mean ε, and the sunlight is AM1.5G. The sphere is far smaller than the wavelength, and a value for a range is a mean over photon energy. The dip is the lowest clear local minimum from 390 to 750 nm, and its place is only rough.", "r²SCAN puts the filled d bands of Au too high, so any transitions from them begin too low, in a true metal by some tenths of an eV.", "The lowest plasmon is taken as the first energy at which ε₁ rises through zero with an ε₂ under 2, or under 5 if that zero is sharp. The strongest peak of energy loss can lie far higher. Over 8 eV ε₁ often grazes zero, so the plasmon can be many eV wide, and another zero could have counted. Its energy hasn't been tested against measurement."], "values": {"unscreened_plasma_energy_of_free_electrons_eV": 5.02, "least_unscreened_plasma_energy_over_polarisations_eV": 4.85, "polarisation_of_plasmon_and_onset": "none, as they are those of the mean ε", "lowest_plasmon_eV": 16.09, "interband_onset_eV": null, "reflectance_percent": {"450 nm": 59, "550 nm": 47, "633 nm": 39, "650 nm": 38}, "permittivity_at_633_nm": {"ε1": 13, "ε2": 9.7}, "dip_in_reflectance": {"wavelength_nm": 720, "reflectance_percent": 35}, "interband_ε2": {"0.5 eV": 84, "0.75 eV": 27, "1 eV": 15, "1.25 eV": 9.5, "1.5 eV": 8.1, "2 eV": 9.9, "3 eV": 37, "5 eV": 5.9}, "colour_CIELAB": {"L*": 74, "a*": -2, "b*": -12, "C*": 12}, "sunlight_absorbed_by_an_opaque_piece_percent": 44, "daylight_through_a_10_nm_film_percent": 24, "width_of_hyperbolic_range_eV": 0.0, "absorption_of_a_small_sphere_in_water_um2_per_um3": {"400 to 700 nm": 6.6, "700 to 1350 nm": 9.2}, "mean_interband_ε2_from_800_to_2500_nm": 23}, "structure": {"cell": {"a": 4.278, "b": 5.952, "c": 12.777}, "sites": [["Au", "4i", 0, 0, 0.3343], ["Ga", "2a", 0, 0, 0], ["Al", "4h", 0, 0.2476, 0.5], ["Al", "8l", 0, 0.2516, 0.169]], "relaxed_in": "r²SCAN", "starting_structure": "a guess, made by putting other elements into another crystal's structure, and relaxing or resizing it with learned potentials"}, "ground_state": {"method": "r²SCAN", "program": "dft", "energy_above_hull_meV_per_atom": 0, "magnetic_order": "none"}, "notes_on_the_results": {"notes": ["The free electrons' plasma energy is 5.02 eV (5.3 along a, 4.9 along b and 4.9 along c). The mean ε₁ first rises through zero at 1.48 eV, but with an ε₂ of 9.0 that is too damped to count as a plasmon. The lowest zero that is sharp, or has little loss, is the plasmon at 16.09 eV.", "Up to 8 eV, the mean ε₂ of the transitions between bands has a local peak of 37 at 2.9 eV. It is already over 1 at 0.3 eV, the lowest energy that is looked at, so no onset is given. A clear window, in which it stays under 1 just above the plasmon, is looked for only where the plasmon lies under 5 eV.", "At 633 nm, depending on the polarisation, it reflects 37% along a, 40% along b and 40% along c, a contrast of 3 points.", "Between 0.5 and 5 eV, a small sphere of it in water absorbs with its most prominent peak at 1.40 eV, where its cross-section for each volume is 14 μm² per μm³ and ε is −0.29 + 8.7i for the polarisation that absorbs most. By 5 eV that cross-section has risen further, to 62. The sphere's plasmon needs ε₁ near −3.5 and a small ε₂.", "From 1.39 eV to 1.65 eV, ε₁ is negative for one polarisation and positive for another, and that is the widest of several such stretches. But to count as hyperbolic it has to be larger in size than ε₂ in both, and no such range is 0.05 eV wide. Within that stretch it comes nearest at 1.51 eV, where ε is −4.3 + 9.6i along a, 3.8 + 8.7i along b and 3.1 + 8.2i along c."]}, "run_times": {"this_property": ["r²SCAN single point with independent-particle optics (9 atoms, 432 k-points, 48 empty bands, k·p interpolation between the k-points): 5.1 min on 4 vCPUs (AMD EPYC)."]}}